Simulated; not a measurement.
{"formula": "CsYNiCl6", "space_group": "P312", "property": "band gap", "method": {"name": "HSE06, without phonons or spin–orbit coupling", "program": "dft", "known_error": "In our tests on 44 magnetic insulators of 3d metals, HSE06 missed the measured gap, mostly an edge of absorption, by 0.7 eV on average, and was usually too wide."}, "notes": ["The least direct gap is taken within one spin.", "HSE06's band edges were sought on its k-mesh, at points where the ground state's bands lie at or near their edges, and where its own levels pointed to a narrower gap. So a place that symmetry doesn't fix is usually taken from those bands, and is only rough.", "Excitations within a partly filled d shell can absorb light far below this gap.", "Coordinates of k are in the reciprocal axes of the conventional cell.", "The remaining notes are on the crystal's structure and ground state.", "r²SCAN+U+rVV10 can choose the wrong magnetic order, or give one to a crystal that really has none."], "caution": "The crystal's structure or ground state is in some doubt; see the notes after the results.", "values": {"band_gap_eV": 4.66, "gap_type": "between opposite spins", "valence_top_at": "near k = (0, 0, 0.09)", "conduction_bottom_at": "near k = (0.33, 0.33, 0.17)", "least_direct_gap_eV": 4.99, "least_direct_gap_at": "near k = (0.33, 0.33, 0.08)", "sizes_of_the_largest_moments_within_atomic_spheres_μB": {"Ni": 1.7}}, "structure": {"cell": {"a": 6.542, "c": 7.764}, "sites": [["Cs", "1a", 0, 0, 0], ["Y", "1d", "1/3", "2/3", 0.5], ["Ni", "1f", "2/3", "1/3", 0.5], ["Cl", "6l", 0.3777, 0.0241, 0.3148]], "relaxed_in": "r²SCAN+U+rVV10 (U = 2.4 eV on Ni)", "starting_structure": "a calculated one from the Alexandria database"}, "ground_state": {"method": "r²SCAN+U+rVV10", "program": "dft", "energy_above_hull_meV_per_atom": 62, "band_gap_eV": 3.61, "magnetic_order": "ferromagnetic", "kind_of_order_is_decided_in_this_method": false}, "notes_on_the_results": {"notes": ["The valence top is in the majority spin, and the conduction bottom in the other.", "The remaining notes are on the crystal's structure and ground state.", "The magnetic order is undecided, since the lowest states are too close to rank with confidence."]}, "run_times": {"this_property": ["HSE06 single point with band energies (9 atoms, 3×3×3 k-mesh, bands at 8 k-points, spin-polarised): 63 s on 16 vCPUs (Intel Xeon)."]}}